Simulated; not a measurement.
{"formula": "Cu2ZnSnS4", "space_group": "P-42m", "property": "second-order optical susceptibility", "method": {"name": "r²SCAN perturbation theory to third order, for the electrons at low frequency with the ions held", "program": "The DFT code, with our own scripts for the figures over directions", "known_error": "The error of these figures isn't known, since our tests against measurement counted no such run."}, "notes": ["The response has local fields but no excitons, and keeps r²SCAN's own gap, which is about 0.3 eV on its k-mesh, though a mesh can miss the band edges.", "Copper's filled 3d levels lie too high in r²SCAN, which often makes the gap far too narrow, so the electrons' response may be several times too large.", "A direction in square brackets is a lattice vector's.", "The values leave out spin–orbit coupling.", "The remaining notes are on the crystal's structure and ground state.", "r²SCAN puts Cu's and Ag's filled d levels too high, so such a compound's gap is typically 0.6 to 1.1 eV too narrow, and can close."], "caution": "Some of these results are doubtful; see the notes after them.", "values": {"powder_d_pm_per_V": null, "largest_d_with_pump_and_harmonic_polarised_alike_pm_per_V": null}, "structure": {"cell": {"a": 5.405, "c": 5.426}, "sites": [["Cu", "2e", 0.5, 0, 0], ["Zn", "1b", 0.5, 0.5, 0.5], ["Sn", "1c", 0, 0, 0.5], ["S", "4n", 0.2578, 0.2578, 0.2345]], "relaxed_in": "r²SCAN", "starting_structure": "a calculated one from the Open Quantum Materials Database"}, "ground_state": {"method": "r²SCAN", "program": "dft", "energy_above_hull_meV_per_atom": 6, "magnetic_order": "none"}, "notes_on_the_results": {"notes": ["This run failed a check, so its figures are only in these notes, as calculated, and aren't given as values. In r²SCAN the gap is only 0.19 eV, under our limit of 0.3 eV, below which a response of third order may be far off. In r²SCAN the least direct gap is only 0.28 eV, under our limit of 0.7 eV, below which a response of third order depends strongly on the gap, and may not be converged.", "d = χ⁽²⁾/2 in pm/V, with x, y and z along a, b and c: d₁₄ = −53.9, and symmetry gives the rest.", "Kurtz and Perry's root mean square over orientations, as for a powder, is 45.6 pm/V. With the pump and its harmonic polarised alike, d reaches 62.3 pm/V, along [111].", "The electrons' refractive index at low frequency is 3.095 for light polarised across c and 3.195 along it. Miller's ratio, the powder's d over the cube of the mean susceptibility of 8.79, is 0.067 pm/V. The run bounds its own numerical error at 0.15 pm/V in an entry of d."]}, "run_times": {"this_property": ["r²SCAN DFPT Raman tensors and χ⁽²⁾ with their ground state (8 atoms, 5×5×5 k-mesh, 10×10×10 k-mesh for the density and further k-points of its own for the field's response): 7.0 min on 16 vCPUs (AMD EPYC)."]}}